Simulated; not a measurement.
{"formula": "LaAcBiN", "space_group": "P4/nmm", "property": "band gap", "method": {"name": "HSE06, without phonons or spin–orbit coupling, but for the values that name the coupling", "program": "dft", "known_error": "In our tests on 27 semiconductors to which it gave under 1 eV, HSE06 missed the measured gap by 0.2 eV on average."}, "notes": ["The change that spin–orbit coupling makes to the gap is from HSE06 made self-consistent with it.", "In our tests on 16 gaps under 4 eV, HSE06 with the coupling was 0.2 eV narrower than measured on average, and it can be 1 eV narrower in an ionic crystal."], "caution": "Some of these results are doubtful; see the notes after them.", "values": {"band_gap_eV": 0.22, "gap_type": "direct", "valence_top_at": "Γ", "conduction_bottom_at": "Γ", "least_direct_gap_eV": 0.22, "band_gap_with_spin_orbit_eV": 0.0}, "structure": {"origin_choice": 2, "cell": {"a": 4.87, "c": 9.785}, "sites": [["La", "2a", 0.75, 0.25, 0], ["Ac", "2c", 0.25, 0.25, 0.3271], ["Bi", "2c", 0.25, 0.25, 0.7036], ["N", "2c", 0.25, 0.25, 0.0813]], "relaxed_in": "r²SCAN+rVV10", "starting_structure": "a calculated one from the Alexandria database"}, "ground_state": {"method": "r²SCAN+rVV10", "program": "dft", "energy_above_hull_meV_per_atom": 0, "band_gap_eV": 0.1, "band_gap_with_spin_orbit_eV": 0.0, "magnetic_order": "none"}, "notes_on_the_results": {"notes": ["With the coupling, any gap is under 0.05 eV.", "The remaining notes are on the crystal's structure and ground state.", "Spin–orbit coupling takes the ground state's density of states at the Fermi level from 0.00 to 0.05 per eV per atom."]}, "run_times": {"this_property": ["HSE06 single point with band energies, 6 runs (8 atoms): from 28 s (75 k-points, bands at 3 k-points) to 72 s (75 k-points, bands at 5 k-points) on 16 vCPUs (Intel Xeon), summing to 5.1 min.", "HSE06+SOC single point (8 atoms, 75 k-points): 63 min on 32 vCPUs (Intel Xeon).", "Together these used 35 vCPU-hours."]}}